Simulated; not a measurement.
{"title": "Selective deposition: binding and first reactions of LaCp₃ [tris(cyclopentadienyl)lanthanum] on bare W(110)", "notation": "A star marks what is bound to the surface. Cp is cyclopentadienyl.", "series": [{"series": "Selective deposition: LaCp₃ [tris(cyclopentadienyl)lanthanum] on each surface", "what_changes": "the surface"}, {"series": "Selective deposition: each precursor on bare W(110)", "what_changes": "the precursor"}], "method": {"slab": "The slab was cut from the bulk crystal, with 4 atomic layers. The lowest 2 are held at the bulk's places. For this record DFT relaxed all but the 32 held atoms of the slab's 64 (W₆₄), in a periodic cell of 10.95 by 10.95 Å at 109° (1.13 nm²) that is 27.5 Å high.", "dft": "Plane-wave PAW DFT, with a cutoff of 510 eV (around which the plane waves fade out), a 3×3 mesh of k-points centred on Γ, Gaussian smearing of 0.2 eV and a dipole correction. Each gas is one molecule in a box, at the same cutoff. Structures were converged on r²SCAN+rVV10's own forces, to 0.03 eV/Å unless a doubt says otherwise, by our optimiser, in which a learned potential only chooses the next point. Each energy is then a single point with a search for lower electronic states, magnetic ones included. The values in optB88-vdW, rev-vdW-DF2 and RPBE are such single points on r²SCAN+rVV10's structures, and not those methods' own minima or saddles. RPBE has no dispersion term, so can put a state that dispersion binds, as it does a large adsorbed molecule, far too high.", "search_for_poses": "Poses of the whole molecule were proposed by the learned potential PET-MAD-S 1.6.0 and another learned potential, from 240 starts and by brief heating. DFT relaxed 7 of the lowest. The bound state is the lowest that stayed whole, of those and of the reactions' own starts, and a lower one may exist.", "search_for_reactions": "The sorts of reaction were chosen by rule, from the molecule's groups and the face's sites. Each was searched with the potential PET-MAD (PET-MAD-S 1.6, learned from r²SCAN without spin), with D3(BJ) added, from many docked starts at a few sites of each kind and from the lowest poses, by climbing from half-made bonds and by driving them. DFT followed the likeliest paths of the likeliest sorts, going by their tops and by how firmly their products are held. A product is its own path's, where one was joined, and a lower one may lie at another site. A saddle has a negative curvature in DFT, and was followed down on both sides. No barrier was searched for between the gas, the bound state and a path's own start. A lower path, or another reaction altogether, may exist.", "warnings": "The optimiser's points go through the program's interface for dynamics, which can warn of a trajectory's energy whenever the search jumps to an unrelated structure. A real change of electronic state at a given structure shows against its single point, and is then listed as a doubt.", "states": "All of these are r²SCAN+rVV10's, unless a key names another method. An atom's number is its place in the cell, and a bonded neighbour is any atom within about 1.3 times the sum of the covalent radii, which at a saddle can be a mere contact. Energies count from the surface before the step, with any arriving gas far away. An imaginary wavenumber is from DFT's curvature along a direction that the optimiser's model gave, so its size is a lower limit. Where a molecule has no bound empty level, its LUMO is a state of its box. A d band's centre is taken from 10 eV below the Fermi level to 5 eV above. The dipole is the whole cell's, and is positive where its positive end is on top. Lists of vibrations hold the other atoms still, and so can give a smaller imaginary one. Positions are those of the molecule and the atoms that hold it, with the vacuum along +z."}, "known_errors": ["This method's transition states missed our check against measurements: r²SCAN+rVV10 put 18 of 19, mostly of small molecules on silicon and metals, lower against the gas than experiments do, and was off by 0.38 eV on average (76% of their mean size, or 3.7 decades in a rate at 250 °C), and rev-vdW-DF2 by 0.30 eV (59%). A second check judged r²SCAN+rVV10's mean errors by pass marks that we fixed beforehand. Its measurements are mostly of small molecules, and its desorptions mostly of weakly bound ones, near 200 K. The 55 free-energy barriers to desorption from metals were 22% off, mostly too high, which passes, but is no better than guessing one value for all (rev-vdW-DF2 was 30% off, mostly too low, and misses). Without Au and Ag r²SCAN+rVV10's error is 32%, which would miss. The 31 on bare oxides and graphite were 18% off, which passes (rev-vdW-DF2 was 29% off, and misses). The 20 prefactors of desorption were 1.5 decades off, mostly too high, which only just passes, but is no better than guessing one value for all. The 16 free-energy barriers to a first reaction on metals were 26% off, mostly too low, which misses (rev-vdW-DF2 was 26% off, mostly too low, and misses). The 14 free-energy barriers to a layer's decomposition on metals were 51% off, mostly too high, which misses, and is no better than guessing one value for all (rev-vdW-DF2 was 50% off, and misses). The worst was four times too high, in a perfect layer that left its fragments no free site, and 3 more layers gave no value. The 10 chances that a precursor reacts at a collision were 4.2 decades off, too high in 8, which misses, and is no better than guessing one value for all (rev-vdW-DF2 was 4.0 decades off, too high in 8, and misses). About half of those references are our estimates from the dose that saturates a face, whereas the calculation is for its best site. The 12 chances that H₂ or CH₄ reacts at a collision with a metal were 1.6 decades off, too high in 12, which passes (rev-vdW-DF2 was 1.0 decades off, too high in 10, and passes). The 43 full layers' densities were 27% off, which misses. On metals the outcome was right for 42 of 43 molecules that react on heating, and 18 of 27 that leave whole, which misses. Another 5 of its slowest cases hadn't ended. No rate was checked for a precursor of Mo, Ru or Hf, on a native oxide, or for any precursor on a layer.", "In r²SCAN+rVV10, 39 bound states moved by 0.02 eV on average (1% of the binding), and by 0.2 eV at most. The tops of 34 fastest reactions moved by 0.11 eV (11% of the barrier): four were lower by 0.1 to 0.5 eV, and three were higher, the worst by 0.8 and 1.2 eV. Once a slower reaction's top fell by 0.5 eV, which made it the fastest. Both searches share their potentials and their rules for sites, so they can miss the same path.", "Outside the rates, energies are electronic ones, extrapolated to no smearing, with no zero-point, thermal or entropy terms and no spin–orbit coupling. They hold for this slab and coverage, and the slab's size wasn't varied for this case.", "The face is one ideal slab, without steps, defects or impurities other than any that its description names, and it carries one such molecule in each cell.", "These are calculated steps on ideal slabs, and no forecast of whether or where a film grows, even where the methods agree. A rule that we built on such steps called 22 of 50 published cases of selective deposition rightly (44%), where always saying “no selectivity” gets 25."], "doubts": ["Some of these results are doubtful; see the notes after them."], "binding": {"value": {"quantity": "adsorption energy, which is negative where it binds. With its sign turned it's the barrier to desorption, if none lies in the way of adsorption", "eV": {"r²SCAN+rVV10": -3.66, "optB88-vdW": -2.92, "rev-vdW-DF2": -3.13, "RPBE": -0.53}, "agreement": "The slab's 3 methods with dispersion agree on the sign, and span 0.74 eV, or 20% of r²SCAN+rVV10's value. RPBE, without dispersion, has the same sign as r²SCAN+rVV10."}, "relaxed_poses_above_the_lowest_in_r²SCAN+rVV10_eV": "0.00, 0.00, 0.90, 0.93, 0.93, 0.98, 1.20. These are the relaxations' own energies, before any search for a lower magnetic state.", "held_by": "3 bonds between its La and the face's W and 10 bonds between its C and the face's W", "shortest_distances_Å": {"its La to the face's W": 3.01, "its C to the face's W": 2.13}, "its_most_stretched_bond": "La–C, by 88%", "states": {"the surface alone": {"bonded_neighbours_Å": {"W49": "10 W at 2.68 to 3.16", "W58": "10 W at 2.68 to 3.16"}, "bader_charges_e": {"W49": -0.06, "W58": -0.06}, "work_function_eV": 4.99, "d_band_centres_from_the_fermi_level_eV": {"W49": -0.2, "W58": -0.2}, "dipole_e_Å": 0.06}, "the free molecule": {"bonded_neighbours_Å": {"La65": "15 C at 2.82 to 2.85", "C66": "H71 1.08, C67 1.41, C70 1.41, La65 2.84"}, "bader_charges_e": {"La65": 1.85, "C66": -0.12}, "homo_lumo_gap_eV": {"r²SCAN+rVV10": 3.19}}, "the bound molecule": {"bonded_neighbours_Å": {"W49": "10 W at 2.62 to 3.20, La65 3.01", "W58": "C66 2.13, C67 2.48, C70 2.49, 10 W at 2.74 to 3.23", "La65": "H73 2.45, 11 C at 2.80 to 2.93, W49 3.01, W53 3.75, W52 3.76", "C66": "H71 1.08, C70 1.47, C67 1.48, W58 2.13"}, "bader_charges_e": {"W49": -0.32, "W58": 0.38, "La65": 1.71, "C66": -0.25, "sum over the atoms from the gas": -1.01}, "work_function_eV": 3.85, "dipole_e_Å": 0.77}}, "vibrations": {"method": "r²SCAN+rVV10, harmonic, with imaginary wavenumbers written as negative", "moving_atoms": "C15H15La", "zero_point_energy_less_the_reactants_eV": -0.14, "wavenumbers_per_cm": [3217, 3214, 3204, 3202, 3193, 3189, 3186, 3172, 3162, 3157, 3157, 3132, 2900, 2876, 2466, 1463, 1459, 1455, 1440, 1394, 1383, 1379, 1345, 1300, 1280, 1278, 1231, 1228, 1184, 1157, 1145, 1144, 1098, 1092, 1076, 1072, 1061, 1057, 1031, 1025, 1018, 987, 960, 938, 913, 909, 900, 898, 892, 880, 875, 868, 860, 854, 849, 836, 823, 806, 789, 776, 768, 762, 749, 734, 723, 691, 626, 622, 618, 616, 606, 588, 399, 317, 259, 254, 249, 239, 234, 226, 212, 199, 173, 146, 117, 116, 84, 75, 72, 50, 37, 32, 27]}, "positions_Å": "W49 3.63 5.14 12.57; W52 4.54 2.56 12.77; W53 6.37 5.13 12.82; W54 5.46 7.78 12.64; W57 9.14 5.16 12.72; W58 8.22 7.78 12.76; La65 3.83 4.97 15.57; C66 8.02 7.63 14.88; C67 6.66 7.12 14.58; C68 6.60 5.65 14.89; C69 8.03 5.23 14.75; C70 8.88 6.45 14.77; H71 8.22 8.45 15.56; H72 5.81 7.75 14.90; H73 6.23 5.39 15.90; H74 8.36 4.34 15.28; H75 9.86 6.45 15.23; C76 3.28 2.24 16.03; C77 4.51 2.26 15.30; C78 5.51 2.75 16.18; C79 4.90 3.09 17.40; C80 3.52 2.77 17.30; H81 2.33 1.86 15.65; H82 4.73 1.48 14.51; H83 6.56 2.82 15.94; H84 5.40 3.48 18.27; H85 2.79 2.90 18.09; C86 3.58 6.24 18.06; C87 4.18 7.22 17.25; C88 3.22 7.67 16.31; C89 2.02 6.95 16.54; C90 2.24 6.06 17.62; H91 4.04 5.72 18.89; H92 5.19 7.60 17.36; H93 3.35 8.45 15.58; H94 1.10 7.08 15.99; H95 1.52 5.39 18.05"}, "reactions": [{"sort": "scission of one of its C–H bonds", "equation": "LaCp₃ → C₁₅H₁₄La* + H*, by C–H scission", "reacting_bonds": {"where_the_path's_search_began": "at a C bonded to two C, one H and one La, over one W atom", "bonds_to_break": ["C77–H82"], "pairs_that_the_search_drew_together": ["H82–W52", "C77–W52"]}, "outcome": "One saddle was found on the path. The product has a lower form, which a learned potential found and DFT relaxed, and the way to it wasn't calculated. The reaction energy is that form's.", "doubts": ["Some of these results are doubtful; see the notes after them."], "values": [{"quantity": "barrier, from the bound molecule to the highest saddle", "eV": {"r²SCAN+rVV10": 0.17, "optB88-vdW": 0.22, "rev-vdW-DF2": 0.17, "RPBE": 0.22}, "agreement": "The slab's 3 methods with dispersion span 0.05 eV, or 29% of r²SCAN+rVV10's value."}, {"quantity": "energy of the highest saddle, from the reactants apart", "eV": {"r²SCAN+rVV10": -3.49, "optB88-vdW": -2.7, "rev-vdW-DF2": -2.95, "RPBE": -0.31}, "agreement": "The slab's 3 methods with dispersion agree on the sign, and span 0.79 eV, or 23% of r²SCAN+rVV10's value. RPBE, without dispersion, has the same sign as r²SCAN+rVV10."}, {"quantity": "reaction energy with all the products on the surface, from the reactants apart", "eV": {"r²SCAN+rVV10": -4.76, "optB88-vdW": -3.82, "rev-vdW-DF2": -4.09, "RPBE": -1.38}, "agreement": "The slab's 3 methods with dispersion agree on the sign, and span 0.94 eV, or 20% of r²SCAN+rVV10's value. RPBE, without dispersion, has the same sign as r²SCAN+rVV10."}], "states": [{"state": "the path's start", "is": "a minimum", "energy_eV": -3.66, "lengths_Å": {"C77–H82": 1.13, "H82–W52": 2.07, "C77–W52": 2.56}, "bonded_neighbours_Å": {"W52": "H82 2.07, C77 2.56, 10 W at 2.73 to 3.19, La65 3.76", "C77": "H82 1.13, C78 1.42, C76 1.43, W52 2.56, La65 2.80", "H82": "C77 1.13, W52 2.07"}, "bader_charges_e": {"W52": 0.12, "C77": -0.3, "H82": 0.0, "sum over the atoms from the gas": -1.0}, "work_function_eV": 3.85, "dipole_e_Å": 0.76, "other_bonds_since_the_reactants": "W49–La65, W52–La65, W53–La65, W53–C67, W53–C68, W53–C69, W54–C67, W57–C69 and 5 more formed, and La65–C66, La65–C67, La65–C69 and La65–C70 parted"}, {"state": "the saddle", "is": "a saddle", "energy_eV": -3.49, "lengths_Å": {"C77–H82": 1.45, "H82–W52": 1.88, "C77–W52": 2.24}, "imaginary_wavenumber_per_cm": 910, "bonded_neighbours_Å": {"W52": "H82 1.88, C77 2.24, 10 W at 2.74 to 3.22, La65 3.71", "C77": "C78 1.43, C76 1.44, W52 2.24, La65 2.72", "H82": "W52 1.88, W51 2.15"}, "bader_charges_e": {"W52": 0.34, "C77": -0.43, "H82": -0.15, "sum over the atoms from the gas": -1.37}, "work_function_eV": 3.96, "dipole_e_Å": 0.7, "other_bonds_since_the_reactants": "W49–La65, W51–H82, W52–La65, W53–La65, W53–C67, W53–C68, W53–C69, W54–C67 and 6 more formed, and La65–C66, La65–C67, La65–C69 and La65–C70 parted"}, {"state": "the path's end", "is": "a minimum", "energy_eV": -4.0, "lengths_Å": {"C77–H82": 2.27, "H82–W52": 2.04, "C77–W52": 2.15}, "bonded_neighbours_Å": {"W52": "H82 2.04, C77 2.15, 10 W at 2.74 to 3.27, La65 3.79", "C77": "C78 1.43, C76 1.44, W52 2.15, La65 2.69", "H82": "W51 1.90, W63 1.92, W52 2.04"}, "bader_charges_e": {"W52": 0.48, "C77": -0.48, "H82": -0.46, "sum over the atoms from the gas": -1.77}, "work_function_eV": 4.04, "dipole_e_Å": 0.64, "other_bonds_since_the_reactants": "W49–La65, W51–H82, W52–La65, W53–La65, W53–C68, W53–C69, W54–C67, W57–C69 and 6 more formed, and La65–C66, La65–C67, La65–C69 and La65–C70 parted"}, {"state": "the settled product", "bonded_neighbours_Å": {"W52": "C77 2.32, 10 W at 2.66 to 3.19, La65 3.28", "C77": "C78 1.45, C76 1.45, W51 2.29, W52 2.32, La65 2.87", "H82": "W63 1.93, W62 1.98, W51 2.04"}, "bader_charges_e": {"W52": 0.12, "C77": -0.57, "H82": -0.49}, "work_function_eV": 3.71, "dipole_e_Å": 0.86}], "vibrations_at_its_top": {"method": "r²SCAN+rVV10, harmonic, with imaginary wavenumbers written as negative", "moving_atoms": "C15H15La", "zero_point_energy_less_the_reactants_eV": -0.28, "wavenumbers_per_cm": [3219, 3208, 3205, 3195, 3192, 3188, 3171, 3170, 3161, 3156, 3132, 3111, 2902, 2881, 1463, 1460, 1459, 1434, 1429, 1383, 1379, 1345, 1305, 1300, 1279, 1279, 1230, 1190, 1184, 1156, 1144, 1135, 1092, 1075, 1072, 1069, 1056, 1030, 1025, 1023, 1018, 961, 937, 914, 909, 900, 884, 879, 872, 867, 861, 854, 852, 849, 840, 807, 779, 773, 766, 761, 760, 737, 723, 694, 676, 623, 619, 618, 613, 596, 590, 397, 313, 304, 255, 253, 251, 238, 227, 220, 197, 193, 173, 171, 144, 93, 74, 70, 48, 38, 33, 23, -918]}, "positions_Å": {"the saddle": "W51 5.49 -0.03 12.64; W52 4.54 2.55 12.80; W53 6.36 5.13 12.81; W54 5.45 7.78 12.64; W57 9.14 5.16 12.72; W58 8.22 7.78 12.76; La65 3.83 4.89 15.59; C66 8.01 7.62 14.88; C67 6.65 7.10 14.58; C68 6.60 5.62 14.89; C69 8.04 5.22 14.75; C70 8.87 6.44 14.77; H71 8.21 8.43 15.56; H72 5.80 7.72 14.91; H73 6.22 5.35 15.89; H74 8.37 4.33 15.27; H75 9.86 6.45 15.23; C76 3.20 2.21 15.81; C77 4.40 2.30 15.03; C78 5.43 2.63 15.96; C79 4.87 2.82 17.23; C80 3.48 2.56 17.14; H81 2.23 1.91 15.42; H82 4.49 1.18 14.10; H83 6.48 2.73 15.71; H84 5.41 3.07 18.14; H85 2.77 2.59 17.96; C86 3.62 6.11 18.10; C87 4.21 7.11 17.31; C88 3.24 7.58 16.40; C89 2.05 6.86 16.63; C90 2.28 5.95 17.68; H91 4.10 5.57 18.91; H92 5.23 7.49 17.41; H93 3.37 8.38 15.67; H94 1.12 7.01 16.10; H95 1.56 5.27 18.11", "the settled product": "W51 5.49 0.04 12.78; W52 4.53 2.54 12.66; W53 6.37 5.14 12.82; W54 5.45 7.77 12.64; W57 9.17 5.18 12.73; W58 8.21 7.77 12.75; W62 11.01 7.73 12.63; W63 2.70 0.00 12.60; La65 4.39 3.99 15.60; C66 7.98 7.63 14.86; C67 6.66 7.02 14.56; C68 6.71 5.55 14.92; C69 8.17 5.24 14.79; C70 8.93 6.51 14.78; H71 8.11 8.46 15.55; H72 5.77 7.59 14.89; H73 6.35 5.37 15.95; H74 8.56 4.38 15.32; H75 9.91 6.60 15.23; C76 4.28 1.16 15.63; C77 5.25 1.44 14.58; C78 6.40 1.93 15.31; C79 6.14 1.97 16.68; C80 4.81 1.48 16.88; H81 3.28 0.78 15.45; H82 3.97 -0.95 13.70; H83 7.39 2.17 14.89; H84 6.83 2.27 17.46; H85 4.32 1.35 17.83; C86 3.72 4.70 18.24; C87 4.19 5.90 17.67; C88 3.25 6.32 16.70; C89 2.20 5.37 16.68; C90 2.49 4.37 17.63; H91 4.21 4.13 19.03; H92 5.09 6.44 17.95; H93 3.30 7.21 16.09; H94 1.33 5.41 16.04; H95 1.88 3.51 17.85"}, "notes_on_the_results": {"doubts": ["In the saddle the molecule comes within 2.4 Å of its periodic image, so the values are those of a crowded layer."]}}, {"sort": "scission of its La–C₅H₅ bond", "equation": "LaCp₃ → La(C₅H₅)₂* + C₅H₅*", "reacting_bonds": {"where_the_product's_search_began": "with the molecule's La brought to a W atom bonded to ten W, and its C to a W atom bonded to ten W", "bonds_to_break": ["La65–C76", "La65–C77", "La65–C78", "La65–C79", "La65–C80"], "pairs_that_the_search_drew_together": ["La65–W49", "C77–W64"]}, "outcome": "No path for this step was found, so the barrier is unknown. The search ended thus: “It reacted in another way first.” The product is the lowest that a separate search with the potential found, relaxed by DFT.", "doubts": ["Some of these results are doubtful; see the notes after them."], "values": [{"quantity": "reaction energy with all the products on the surface, from the reactants apart", "eV": {"r²SCAN+rVV10": -3.59, "optB88-vdW": -2.86, "rev-vdW-DF2": -3.06, "RPBE": -0.53}, "agreement": "The slab's 3 methods with dispersion agree on the sign, and span 0.73 eV, or 20% of r²SCAN+rVV10's value. RPBE, without dispersion, has the same sign as r²SCAN+rVV10."}], "states": [{"state": "the surface after the step", "is": "a minimum", "energy_eV": -3.59, "lengths_Å": {"La65–C76": 6.2, "La65–C77": 5.35, "La65–C78": 5.89, "La65–C79": 5.86, "La65–C80": 5.64, "La65–W49": 3.72, "C77–W64": 2.31}, "bonded_neighbours_Å": {"W49": "10 W at 2.67 to 3.14, La65 3.72", "W64": "C78 2.30, C77 2.31, 10 W at 2.70 to 3.27", "La65": "10 C at 2.80 to 2.86, W50 3.01, W49 3.72, W62 3.87", "C76": "H81 1.09, C80 1.45, C77 1.49, W60 2.36, W59 2.51", "C77": "H82 1.08, C76 1.49, C78 1.52, W64 2.31, W60 2.49", "C78": "H83 1.09, C79 1.49, C77 1.52, W64 2.30, W63 2.49", "C79": "H84 1.08, C80 1.45, C78 1.49, W63 2.37, W59 2.48", "C80": "H85 1.08, C76 1.45, C79 1.45, W59 2.19"}, "bader_charges_e": {"W49": -0.15, "W64": 0.29, "La65": 1.69, "C76": -0.29, "C77": -0.31, "C78": -0.32, "C79": -0.31, "C80": -0.22, "sum over the atoms from the gas": -0.83}, "work_function_eV": 3.68, "dipole_e_Å": 0.88, "other_bonds_since_the_reactants": "W50–La65, W59–C76, W59–C79, W59–C80, W60–C76, W60–C77, W62–La65, W62–C89 and 4 more formed"}], "notes_on_the_results": {"doubts": ["In the surface after the step the molecule comes within 2.1 Å of its periodic image, so the values are those of a crowded layer."]}}], "rates": {"about": "Rates are by transition-state theory, from each named method's energies on r²SCAN+rVV10's structures, with a value for each temperature. The spread is the range of the methods' logarithms. rev-vdW-DF2 and optB88-vdW are close kin, so their agreement shows little. Gases are ideal, with their translation, rigid rotation, symmetry number and spin. Calculated vibrations are r²SCAN+rVV10's harmonic ones, of the whole molecule and of the surface's light atoms that it engages. A small imaginary one counts as real, and any under 50 cm⁻¹ is raised to that. Estimated vibrations come from a rule of ours, which turns a gas's rigid motions into soft vibrations and is fitted to calculated ones, so their prefactors are only typical ones. On 919 calculated states, most of them outside that fit, it misses the free energy's thermal part by 12% on average (about 13-fold in a rate at 280 °C), and by far more with bulky ligands, so it's shifted to match a like calculated state where there is one. Every site is taken to cover 0.2 nm², to match the calculated one, to ignore its neighbours and to trap each molecule that strikes it while it's empty. Desorption follows from that by detailed balance. “At once” marks a constant over kT/h, about 10¹³ s⁻¹, where this theory fails and no spread is given. A reaction's rate is how fast an unreacted site is converted for good, if that were its only reaction. A product can fall back until its by-product leaves, or until a further step uses it up, which is assumed to take a second. Only the time that a site spends unreacted is counted, so a rate can exceed that step's. An H atom that splits off an arriving molecule on a metal is assumed not to return. The rate includes the wait for a molecule, so it can't exceed the collisions, and methods that all reach that limit may still differ on the barrier. Tunnelling, other conformers and a weakly bound molecule's free gliding are left out, so the spread isn't the whole error. These are single steps on an ideal face, and not rates of growth.", "celsius": [150, 250, 350, 450], "gas_pressure_Pa": 10, "log10_collisions_with_a_site_per_second": [4.1, 4.1, 4.1, 4.0], "the_whole_molecule": {"vibrations": "calculated", "entropy_of_adsorption_J_per_mol_K_at_250_C_and_1_bar": -223, "desorption": {"log10_prefactor_per_second_at_250_C": 19.5, "arrhenius_activation_energy_eV_at_250_C": {"r²SCAN+rVV10": 3.73, "rev-vdW-DF2": 3.19, "optB88-vdW": 2.98}, "log10_rate_constant_per_second": {"r²SCAN+rVV10": [-24.9, -16.4, -10.6, -6.5], "rev-vdW-DF2": [-18.5, -11.2, -6.3, -2.8], "optB88-vdW": [-16.0, -9.2, -4.6, -1.3], "spread": [8.9, 7.2, 6.0, 5.2]}}, "log10_share_of_sites_taken_if_it_did_not_react": {"r²SCAN+rVV10": [0.0, 0.0, 0.0, 0.0], "rev-vdW-DF2": [0.0, 0.0, 0.0, 0.0], "optB88-vdW": [0.0, 0.0, 0.0, 0.0], "spread": [0.0, 0.0, 0.0, 0.0]}}, "reactions": [{"equation": "LaCp₃ → C₁₅H₁₄La* + H*, by C–H scission", "vibrations": "calculated", "over_its_transition_state_from_the_bound_molecule": {"log10_prefactor_per_second_at_250_C": 13.0, "arrhenius_activation_energy_eV_at_250_C": {"r²SCAN+rVV10": 0.07, "rev-vdW-DF2": 0.06, "optB88-vdW": 0.11}, "log10_rate_constant_per_second": {"r²SCAN+rVV10": [12.2, 12.4, 12.5, 12.6], "rev-vdW-DF2": [12.2, 12.4, 12.5, 12.6], "optB88-vdW": [11.7, 11.9, 12.1, 12.3], "spread": [0.5, 0.5, 0.4, 0.3]}}, "log10_reverse_rate_constant_per_second": {"r²SCAN+rVV10": [-1.9, 1.0, 2.9, 4.3], "rev-vdW-DF2": [-0.4, 2.2, 4.0, 5.2], "optB88-vdW": [-0.1, 2.4, 4.2, 5.4], "spread": [1.8, 1.4, 1.3, 1.1]}, "log10_chance_that_a_colliding_molecule_reacts_before_it_leaves": {"r²SCAN+rVV10": [0.0, 0.0, 0.0, 0.0], "rev-vdW-DF2": [0.0, 0.0, 0.0, 0.0], "optB88-vdW": [0.0, 0.0, 0.0, 0.0], "spread": [0.0, 0.0, 0.0, 0.0]}, "log10_rate_per_site_per_second_if_it_were_the_only_reaction": {"r²SCAN+rVV10": [4.1, 4.1, 4.1, 4.0], "rev-vdW-DF2": [4.1, 4.1, 4.1, 4.0], "optB88-vdW": [4.1, 4.1, 4.1, 4.0], "spread": [0.0, 0.0, 0.0, 0.0]}}, {"equation": "LaCp₃ → La(C₅H₅)₂* + C₅H₅*", "note": "No path was found, so it has no rate."}]}, "notes_on_the_results": {"doubts": ["The bound molecule comes within 2.4 Å of its periodic image, so its energy includes that contact.", "The bound molecule has a bond far longer than in the gas (La–C, by 88%), so it's only loosely called whole. Its binding, and the barriers that count from it, are those of a molecule that has already opened or partly come apart."]}, "run_times": ["placing of the adsorbate's starts, by geometry alone: 5 s on 4 vCPUs (AMD EPYC).", "relaxations with a learned potential, and not DFT, 2 runs (95 atoms): 1 to 37 s each on one shared H100.", "anneals by molecular dynamics, and relaxations with a learned potential, and not DFT, 3 runs (95 atoms): 43 to 66 s each on one shared H100.", "search for poses with the learned potential PET-MAD-S 1.6.0 and D3 (95 atoms): 921 s on 16 vCPUs (AMD EPYC).", "r²SCAN+rVV10 relaxation, with the learned potential PET-MAD choosing the steps, 11 runs (64 to 95 atoms): 89 to 1,715 s each on 16 vCPUs (AMD EPYC, Intel Xeon).", "r²SCAN+rVV10 single point, with a search for lower electronic states, 8 runs (64 to 95 atoms): 486 to 2,369 s each on 16 vCPUs (AMD EPYC, Intel Xeon).", "r²SCAN+rVV10 relaxation of a molecule in the DFT code, with the learned potential PET-MAD choosing the steps (31 atoms): 104 s on 16 vCPUs (Intel Xeon).", "r²SCAN+rVV10 single point of a molecule in the DFT code, with a search for lower electronic states (31 atoms): 100 s on 16 vCPUs (Intel Xeon).", "search for the step's paths with the learned potential PET-MAD and D3(BJ), 2 runs (95 atoms): 1,636 to 3,011 s each on 16 vCPUs (AMD EPYC, Intel Xeon).", "r²SCAN+rVV10 search for saddles and their ends in the DFT code, with the learned potential PET-MAD choosing the steps, 2 runs (95 atoms): 1,779 to 18,265 s each on 32 vCPUs (AMD EPYC, Intel Xeon).", "search for the lowest product with the learned potential PET-MAD and D3(BJ) (95 atoms): 533 s on 16 vCPUs (AMD EPYC).", "rev-vdW-DF2 single point of a molecule in the DFT code, with a search for lower electronic states (31 atoms): 33 s on 16 vCPUs (AMD EPYC).", "optB88-vdW single point of a molecule in the DFT code, with a search for lower electronic states (31 atoms): 22 s on 16 vCPUs (AMD EPYC).", "RPBE single point of a molecule in the DFT code, with a search for lower electronic states (31 atoms): 21 s on 16 vCPUs (AMD EPYC).", "rev-vdW-DF2 single point, with a search for lower electronic states, 4 runs (64 to 95 atoms): 253 to 896 s each on 16 vCPUs (AMD EPYC, Intel Xeon).", "optB88-vdW single point, with a search for lower electronic states, 4 runs (64 to 95 atoms): 310 to 1,043 s each on 16 vCPUs (AMD EPYC, Intel Xeon).", "RPBE single point, with a search for lower electronic states, 4 runs (64 to 95 atoms): 242 to 1,118 s each on 16 vCPUs (AMD EPYC, Intel Xeon).", "rev-vdW-DF2 single points on 3 structures in the DFT code, with a search for lower electronic states (95 atoms): 1,311 s on 16 vCPUs (AMD EPYC).", "optB88-vdW single points on 3 structures in the DFT code, with a search for lower electronic states (95 atoms): 4,330 s on 16 vCPUs (Intel Xeon).", "RPBE single points on 3 structures in the DFT code, with a search for lower electronic states (95 atoms): 1,350 s on 16 vCPUs (AMD EPYC).", "r²SCAN+rVV10 force constants by finite differences in the DFT code, 10 runs (31 to 95 atoms): 2,513 to 8,609 s each on 16 vCPUs (AMD EPYC, Intel Xeon)."]}